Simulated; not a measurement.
{"formula": "Na2Se", "space_group": "Fm-3m", "property": "point defect", "of": {"defect": "Ca on Na's site"}, "method": {"name": "HSE06 supercell at one k-point, with the atoms held where r²SCAN+rVV10 left them after a search in PBEsol, and corrected for its size", "program": "VASP 6.6.1, with our DFT code for the band gap and the permittivities, and pydefect 0.10.1 for the correction"}, "notes": ["Charges from +1 to −1 were calculated, in a supercell of 48 atoms whose images lie 11.7 Å apart. There, at one mean-value k-point, away from Γ, VASP relaxed ten defect structures with PBEsol, and then, with r²SCAN+rVV10, the best at each charge that the defect held. A relaxation stops, often at its first step in the second functional, once it is predicted to gain under 4 meV more in the first or 8 meV in the second, and that gain is counted. One that runs out of steps may have up to 50 meV left. The size correction (after Kumagai and Oba) uses a static permittivity of 6.3.", "Only the nearest neighbours are listed, so longer bonds may be left out.", "The remaining notes are on the crystal's structure and ground state.", "The gap in r²SCAN+rVV10 is typically 20 to 30% too narrow, by our tests."], "caution": "Some of these results are doubtful; see the notes after them.", "values": {"host_band_gap_eV": 3.04, "stable_charges": [1, 0], "transition_levels": [{"charges": "+1/0", "above_valence_band_eV": 2.96, "below_conduction_band_eV": 0.09, "kind": "shallow donor"}]}, "structure": {"cell": {"a": 6.751}, "sites": [["Na", "8c", 0.25, 0.25, 0.25], ["Se", "4a", 0, 0, 0]], "relaxed_in": "r²SCAN+rVV10", "starting_structure": "a measured one from the Crystallography Open Database"}, "ground_state": {"method": "r²SCAN+rVV10", "program": "our DFT code", "energy_above_hull_meV_per_atom": 0, "magnetic_order": "none"}, "notes_on_the_results": {"notes": ["VASP then ran HSE06 on two of the defect's structures and on the perfect cell, with the atoms held. Those are the states that were stable in r²SCAN or might become so, and the hybrid hasn't tested any other charge. The valence-band top is the perfect cell's highest level, moved by r²SCAN's step from its k-point to the true top, and the gap of 3.0 eV is HSE06's by our DFT code.", "As the Fermi level rises through the gap, the defect's charge goes from +1 to 0. (+1/0) is shallow: no deeper state of its electron was found, and a hydrogen-like model with a calculated band mass of 0.26 free-electron masses binds it by roughly 0.089 eV. No negative state was found to be stable in the gap.", "Counting from the valence-band top, the study from r²SCAN+rVV10's energies, in the same gap, has (+1/0) shallow, about 0.089 eV from the conduction-band bottom by a hydrogen-like model.", "At a charge of +1, it has 4 Se at 2.87 Å and 6 Na at 3.49 Å, where Na had 4 Se at 2.92 Å and 6 Na at 3.38 Å.", "In HSE06 some of the charge is in a band at a charge of 0, so that state is left out.", "At a charge of −1 the extra electrons spread widely from each of the search's usual starting structures that settled in PBEsol, whose conduction band lies too low. So four distorted starting structures were relaxed again at a k-point where that band lies 1.03 eV higher. None gave a settled structure with those electrons localised in the gap. A DX centre isn't ruled out.", "These further numbers aren't settled. A state at a charge of 0 isn't counted, since some of the charge is in a band. If it is counted, then by HSE06's own states, at +1 and 0, (+1/0) lies 0.12 eV inside the conduction band. The energy of so spread an electron depends on the cell. At its one k-point, the perfect crystal's lowest empty level lies 0.61 eV above the conduction-band bottom, and the electron gains up to 0.11 eV by exchange with itself.", "A shallow level's depth isn't the hybrid's own, since the model takes its mass and permittivity from the study in r²SCAN. HSE06 often makes so wide a gap too narrow, by a few tenths of an eV or, in the widest, by over 2 eV, so levels may lie further from one edge or both than is given, and one just inside the true gap may be missed.", "The remaining notes are on the crystal's structure and ground state.", "Learned potentials relaxed some other structures of this formula and put them higher, and DFT didn't calculate them, so one may still be lower."], "on_the_method": {"known_error": "Twenty donors' levels were 0.13 eV from measured ones on average, but the eight deeper than 0.1 eV were 0.3 off and the worst 1.2."}}, "run_times": {"this_property": ["Our DFT code, r²SCAN single point, 2 runs (3 atoms): 4 s (5×5×5 k-mesh) and 5 s (8×8×8 k-mesh) on 4 vCPUs (AMD EPYC).", "Our DFT code, r²SCAN single point with band energies, 2 runs (3 atoms, 5×5×5 k-mesh): 5 s (bands at 9 k-points) and 6 s (bands at 47 k-points) on 4 vCPUs (AMD EPYC).", "Our DFT code, HSE06 single point with band energies (3 atoms, 5×5×5 k-mesh, bands at 1 k-point): 8 s on 16 vCPUs (AMD EPYC).", "Our DFT code, r²SCAN single point with band energies (3 atoms, 6×6×6 k-mesh, bands at 4 k-points): 6 s on 4 vCPUs (AMD EPYC).", "Our DFT code, r²SCAN DFPT Γ-point phonons, permittivity and Born charges with their ground state (3 atoms, 6×6×6 k-mesh, further k-points of its own for the field's response): 21 s on 4 vCPUs (AMD EPYC).", "pydefect, finite-size charge corrections, 10 runs: 2 to 3 s each on 4 vCPUs (AMD EPYC), summing to 21 s.", "Its runs, timed or not, include those on the perfect crystal, and the semilocal search for the defect's structures."]}}